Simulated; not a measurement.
{"material": "amorphous N₄₂W₄₁Si₁₇", "nominal_atomic_percent": {"N": 42.0, "Si": 17.0, "W": 41.0}, "how_its_cells_were_made": "The learned potential PET-MAD-S 1.6 cooled 6 melts of about 100 atoms (starting temperature 3200 to 3700 K) at 71 to 81 K/ps, with its pressure corrected to DFT's, to 45% of their starting temperature, and then to 300 K in a few ps. VASP, in r²SCAN at one k-point, without spin, then relaxed each glass's atoms and volume at 0 K. Springs keep nitrogen atoms from pairing while a cell is hot, so a real melt might lose that nitrogen as gas. So fast a quench leaves more disorder than a real glass has, and the composition may really crystallise or unmix. A quench can leave far fewer Si–N bonds than a sputtered film has.", "cells": 6, "density": {"method": "The volume that VASP's r²SCAN gave after the learned potential's quench.", "known_error": "Against 31 measured amorphous metals it was 3% high on average, and its root-mean-square error in a change was 9%.", "g_per_cm3": 11.2}, "resistivity": {"method": "Calculated by the Kubo–Greenwood formula, in r²SCAN without spin, by our plane-wave PAW DFT code, at 500 eV on a shifted 3×3×3 mesh. The formula's delta function is broadened to a half-width of 0.1 eV at 1/e of its height. The cells' conductivities are averaged over the axes and then over the cells. The structure is VASP's relaxed one, with no thermal motion, so the temperature enters only by the Fermi function. Spin–orbit coupling, localisation beyond the cell, and a real sample's impurities, voids and surfaces are left out.", "known_error": "Our check covered only alloys that are at least half metal, which this isn't. One paper's six films of Ta, W or Mo, with over half Si and N, came out at 0.4 to 1.1 of their measured values.", "numerical_tests": "In tests on other cells, a 4×4×4 mesh moved seven resistivities by −2 to +7%. In PBEsol, 200 atoms moved three glasses' by about 1%, and raised a better conductor's by 19%. Our own sum on VASP's matrix elements agreed within 3% in three cells, in r²SCAN and PBEsol.", "cautions": ["Some of these results are doubtful; see the notes after them."], "at_300_k_microohm_cm": 532.0, "its_standard_error_over_the_cells": 40.0, "by_cell_microohm_cm": {"1": 466.0, "2": 489.0, "3": 720.0, "4": 497.0, "5": 638.0, "6": 472.0}, "at_other_broadenings_microohm_cm": {"0.05 eV": 698.0, "0.2 eV": 453.0, "0.4 eV": 385.0}, "notes_on_the_results": {"cautions": ["In cells 1, 2, 3, 4, 5 and 6, the program found no broadening at which the conductivity is level at 300 K.", "Halving or doubling the broadening changes it by over a fifth, so it isn't converged."]}}, "thermal_conductivity": {"method": "The electrons' part is from the same Kubo–Greenwood sums, in r²SCAN without spin, by our plane-wave PAW DFT code. The vibrations' part is by the harmonic theory of Allen and Feldman, in r²SCAN without spin, by our plane-wave PAW DFT code. That relaxed the atoms of cells 1 and 2 again, and found the force constants by perturbation theory, at 500 eV and Γ with the levels smeared by 0.2 eV. They were interpolated to 4×4×4 wavevectors, and the theory's delta function was given a standard deviation of 1 meV. The structure is frozen at every temperature. Anharmonicity and the long free paths of sound waves are left out.", "known_error": "It failed our check on 17 totals from laboratories, with a root-mean-square error of the logarithm of 44%, against 42% for a guess from one resistivity for all. Without one paper's three Fe–Sn films, whose values are indirect, those are 27 and 39%. No alloy so poor in metal was among them. The electrons' part has the resistivity's error. In five non-magnetic glasses the vibrations' part was 0.4 to 0.8 of what the measured total leaves after the Wiedemann–Franz law. Only room temperature was compared.", "total_at_300_k_w_per_m_k": 1.86, "electrons_part_at_300_k_w_per_m_k": 1.42, "their_lorenz_number_v2_per_k2": 2.52e-08, "vibrations_part_at_300_k_w_per_m_k": 0.43, "total_by_temperature_w_per_m_k": {"100 K": 0.77, "150 K": 1.05, "200 K": 1.32, "250 K": 1.59, "300 K": 1.86, "400 K": 2.41, "500 K": 2.99, "600 K": 3.61}}, "thermopower": {"method": "The same Kubo–Greenwood sums, in r²SCAN without spin, by our plane-wave PAW DFT code.", "known_error": "It isn't converged in the mesh or the broadening, and halving or doubling that flipped its sign in about a third of 270 alloys. In three papers' nine glasses, eight of them based on Ca or Ga, its sign was right, and its root-mean-square error was 4 µV/K, against 6 for guessing zero. It didn't follow their changes with composition.", "at_300_k_microvolt_per_k": -1.3, "its_standard_error_over_the_cells": 5.0, "at_other_broadenings_microvolt_per_k": {"0.05 eV": -7.0, "0.2 eV": -0.7}}, "density_of_states": {"method": "Our sums over the same levels, in r²SCAN without spin, by our plane-wave PAW DFT code, each broadened by exp(−x²/s²) with s = 0.15 eV, and counting both spins.", "known_error": "It wasn't checked against measurements. A measured Sommerfeld coefficient is larger than the bare one, by the electrons' coupling to vibrations and spins.", "at_the_fermi_level_per_ev_and_atom": 0.28, "bare_sommerfeld_coefficient_mj_per_k2_and_mole_of_atoms": 0.66, "by_depth_below_the_fermi_level_per_ev_and_atom": {"0.5 eV": 0.37, "1 eV": 0.39, "1.5 eV": 0.43, "2 eV": 0.46, "2.5 eV": 0.5, "3 eV": 0.49, "3.5 eV": 0.54, "4 eV": 0.53, "4.5 eV": 0.55, "5 eV": 0.56, "5.5 eV": 0.54, "6 eV": 0.56, "6.5 eV": 0.55, "7 eV": 0.52, "7.5 eV": 0.48, "8 eV": 0.41}}, "thermodynamics": {"method": "Our harmonic sums over the modes of cells 1 and 2, in r²SCAN without spin, by our plane-wave PAW DFT code, at constant volume and with no part for electrons or spins.", "known_error": "They weren't checked against measurements. They leave out anharmonicity, expansion, the glass transition and the configurational entropy.", "heat_capacity_j_per_g_k": {"100 K": 0.104, "150 K": 0.145, "200 K": 0.177, "250 K": 0.201, "300 K": 0.219, "400 K": 0.243, "500 K": 0.257, "600 K": 0.266}, "vibrational_entropy_at_300_k_j_per_k_and_mole_of_atoms": 21.5, "zero_point_energy_mev_per_atom": 67.7}, "run_times": ["r²SCAN ground state and Kubo–Greenwood sums in our DFT code, 6 runs (100 atoms): 120 to 153 s each on 16 vCPUs (AMD EPYC).", "r²SCAN relaxation, perturbation theory and Allen–Feldman sums in our DFT code, 2 runs (100 atoms): 421 to 542 s each on 16 vCPUs (AMD EPYC)."]}